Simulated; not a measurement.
{"material": "monolayer GeSe on Pt(100)", "family": "contacts to monolayer semiconductors", "design": {"channel": "GeSe", "contact": "Pt", "face": "(100)"}, "system": "monolayer GeSe on Pt(100)", "channel": "GeSe", "contact": "Pt", "contact_structure": "fcc", "contact_face": "(100)", "method": "One unstrained sheet on a slab of the contact, relaxed in r²SCAN+rVV10 by our DFT code, with 0.1 eV of Gaussian smearing, from a structure that the learned potential PET-MAD had chosen and relaxed. The Fermi level and the electrostatic potential are from r²SCAN+rVV10 single points in our DFT code. The work of separation is from r²SCAN+rVV10 single points on the whole and its two parts, in our DFT code. The free sheet's HSE06 band edges, from our DFT code, with corrections for spin–orbit coupling and the k-mesh from r²SCAN+rVV10 in VASP 6.6.1 (our patched build), are placed by the electrostatic potential at the sheet's innermost atoms. The values are the cells' weighted mean.", "check_against_measurements": {"summary": "Against published spectra of 18 monolayers on clean conductors (such as those of Bruix et al.), hole barriers were 0.20 eV off (root mean square, and 0.64 at worst), and the change from one channel to another 0.13 eV off, while three monolayer transistors' electron barriers (Xing et al. and Liu et al.) were 0.16 to 0.63 eV under the calculated ones. The change from one contact to another is much less sure: in those spectra it was 0.23 eV off, no better than predicting no change (0.20), and in devices, mostly of thicker flakes that were calculated as one sheet, it was 0.34 eV off against 0.42, a gain that rests on one laboratory's series, with only 5 of 14 large calculated changes measured at half their size or more. One more measured contact gave no result, as its relaxation didn't settle. A later comparison, with one spectrum each of MoSSe, WSSe, PtTe₂, phosphorene, arsenene and PbI₂ (such as that of Sakano et al.), was worse: their hole barriers were 0.38 eV off (0.73 for phosphorene), and a change of channel 0.41 eV, against 0.73 for predicting none. Beyond those, only the dichalcogenides of Mo and W, PtSe₂, InSe and GaSe were compared. The other properties, the metallic compounds and most of the other contacts weren't.", "properties": {"electron barrier": {"bar": "missed, with an error of 0.23 eV in a change of contact in spectra, against 0.20 for predicting no change, though it met the bar in devices and, over all the spectra, for a change of channel", "least_change_taken_as_resolved": "0.45 eV"}, "hole barrier": {"bar": "missed, with an error of 0.23 eV in a change of contact in spectra, against 0.20 for predicting no change, though it met the bar in devices and, over all the spectra, for a change of channel", "least_change_taken_as_resolved": "0.45 eV"}}, "failed": {"a barrier's change between two contacts, against spectra": "an error in a change of 0.23 eV, against a bar of 0.40 and 0.20 for predicting no change, though it beat that against devices"}}, "limits": "This is an ideal, clean and static contact to an undoped sheet, unlike a metal that is evaporated straight onto one. The free sheet's edges are moved rigidly, which leaves out the contact's screening of the gap and the mixing of their states. Barriers read from transistors can be far lower. Only pure Fe, Co and Ni have spin, and no charge density wave is looked for, though a contact's free top layer can relax into one. The sheet can shift one thin slab's work function by up to about 0.3 eV.", "caution": "Some of these results are doubtful; see the notes after them.", "definitions": "The electron barrier is the sheet's conduction edge less the Fermi level, and the hole barrier the Fermi level less its valence edge. The spacing is between the two facing planes of atoms. Each element of the sheet's lower face counts as a plane of its own, and the spacing is to the mean height of whichever lies lower. The work of separation parts the two without letting either relax.", "free_sheet": {"structure": "puckered", "lattice_A": [3.768, 4.628], "ionisation_energy_eV": 5.114, "electron_affinity_eV": 3.244}, "values": {"electron_barrier_eV": 0.822, "hole_barrier_eV": 1.048, "work_function_of_slab_underside_eV": 5.83, "vacuum_level_change_on_adding_sheet_eV": -1.581, "rigid_work_of_separation_J_per_m2": 2.691, "spacing_between_outer_planes_A": 1.875}, "cells": [{"contact_thickness": "5 planes", "contact_strains": [0.009, -0.0384], "area_A2": 52.32, "weight": 0.5, "values": {"electron_barrier_eV": 0.84, "hole_barrier_eV": 1.031, "work_function_of_slab_underside_eV": 5.826, "vacuum_level_change_on_adding_sheet_eV": -1.555, "rigid_work_of_separation_J_per_m2": 2.711, "spacing_between_outer_planes_A": 1.87}, "largest_force_eV_per_A": 0.035, "structure_from_learned_potential": {"cell_A": [[3.768, 4.628, 0.0], [-7.537, 4.628, 0.0], [0.0, 0.0, 27.01]], "symbols": ["Ge", "Ge", "Se", "Se", "Ge", "Ge", "Se", "Se", "Ge", "Ge", "Se", "Se", "Pt", "Pt", "Pt", "Pt", "Pt", "Pt", "Pt", "Pt", "Pt", "Pt", "Pt", "Pt", "Pt", "Pt", "Pt", "Pt", "Pt", "Pt", "Pt", "Pt", "Pt", "Pt", "Pt", "Pt", "Pt", "Pt", "Pt", "Pt", "Pt", "Pt", "Pt", "Pt", "Pt", "Pt", "Pt"], "positions_A": [[-2.818, 8.907, 17.199], [-0.92, 11.026, 20.01], [-2.961, 9.629, 19.723], [-1.04, 12.017, 17.644], [0.849, 4.332, 17.211], [2.692, 6.702, 19.769], [0.821, 4.967, 19.69], [2.896, 7.22, 17.161], [0.543, 9.488, 16.566], [2.434, 10.96, 19.868], [0.695, 9.268, 19.105], [2.67, 11.704, 17.496], [1.082, 5.294, 15.075], [0.581, 2.623, 15.019], [-0.024, 0.021, 15.034], [-1.545, 5.999, 15.259], [-2.161, 3.273, 15.114], [-4.334, 6.667, 15.287], [-4.901, 4.015, 15.018], [-1.077, 1.653, 13.033], [2.153, 3.636, 13.033], [-5.922, 5.62, 13.033], [-3.768, 2.314, 13.033], [-0.538, 4.297, 13.033], [-2.692, 7.603, 13.033], [-3.23, 4.958, 13.033], [0.538, 2.644, 10.999], [0.0, 0.0, 10.999], [-4.307, 6.611, 10.999], [-2.153, 3.306, 10.999], [1.077, 5.289, 10.999], [-4.845, 3.967, 10.999], [-1.615, 5.95, 10.999], [2.153, 3.636, 8.97], [-5.922, 5.62, 8.97], [-2.692, 7.603, 8.97], [-0.538, 4.297, 8.97], [-1.077, 1.653, 8.97], [-3.23, 4.958, 8.97], [-3.768, 2.314, 8.97], [0.0, 0.0, 7.0], [-4.307, 6.611, 7.0], [-4.845, 3.967, 7.0], [1.077, 5.289, 7.0], [0.538, 2.644, 7.0], [-1.615, 5.95, 7.0], [-2.153, 3.306, 7.0]]}, "structure_after_dft": {"cell_A": [[3.768, 4.628, 0.0], [-7.537, 4.628, 0.0], [0.0, 0.0, 27.01]], "symbols": ["Ge", "Ge", "Se", "Se", "Ge", "Ge", "Se", "Se", "Ge", "Ge", "Se", "Se", "Pt", "Pt", "Pt", "Pt", "Pt", "Pt", "Pt", "Pt", "Pt", "Pt", "Pt", "Pt", "Pt", "Pt", "Pt", "Pt", "Pt", "Pt", "Pt", "Pt", "Pt", "Pt", "Pt", "Pt", "Pt", "Pt", "Pt", "Pt", "Pt", "Pt", "Pt", "Pt", "Pt", "Pt", "Pt"], "positions_A": [[-2.89, 8.875, 17.204], [-1.02, 11.006, 20.03], [-3.064, 9.599, 19.811], [-1.087, 11.923, 17.648], [0.826, 4.198, 17.153], [2.631, 6.68, 19.846], [0.799, 4.94, 19.611], [2.789, 7.241, 17.245], [0.527, 9.479, 16.496], [2.409, 10.907, 19.805], [0.635, 9.263, 19.08], [2.635, 11.728, 17.465], [1.099, 5.289, 15.087], [0.584, 2.619, 14.992], [-0.021, 0.032, 15.009], [-1.518, 5.993, 15.256], [-2.14, 3.259, 15.064], [-4.309, 6.679, 15.195], [-4.913, 4.019, 14.959], [-1.077, 1.653, 13.001], [2.153, 3.636, 13.001], [-5.922, 5.62, 13.001], [-3.768, 2.314, 13.001], [-0.538, 4.297, 13.001], [-2.692, 7.603, 13.001], [-3.23, 4.958, 13.001], [0.538, 2.644, 10.997], [0.0, 0.0, 10.997], [-4.307, 6.611, 10.997], [-2.153, 3.306, 10.997], [1.077, 5.289, 10.997], [-4.845, 3.967, 10.997], [-1.615, 5.95, 10.997], [2.153, 3.636, 9.005], [-5.922, 5.62, 9.005], [-2.692, 7.603, 9.005], [-0.538, 4.297, 9.005], [-1.077, 1.653, 9.005], [-3.23, 4.958, 9.005], [-3.768, 2.314, 9.005], [0.0, 0.0, 7.048], [-4.307, 6.611, 7.048], [-4.845, 3.967, 7.048], [1.077, 5.289, 7.048], [0.538, 2.644, 7.048], [-1.615, 5.95, 7.048], [-2.153, 3.306, 7.048]]}}, {"contact_thickness": "6 planes", "contact_strains": [0.009, -0.0384], "area_A2": 52.32, "weight": 0.5, "values": {"electron_barrier_eV": 0.805, "hole_barrier_eV": 1.065, "work_function_of_slab_underside_eV": 5.833, "vacuum_level_change_on_adding_sheet_eV": -1.607, "rigid_work_of_separation_J_per_m2": 2.671, "spacing_between_outer_planes_A": 1.879}, "largest_force_eV_per_A": 0.021, "structure_from_learned_potential": {"cell_A": [[3.768, 4.628, 0.0], [-7.537, 4.628, 0.0], [0.0, 0.0, 29.048]], "symbols": ["Ge", "Ge", "Se", "Se", "Ge", "Ge", "Se", "Se", "Ge", "Ge", "Se", "Se", "Pt", "Pt", "Pt", "Pt", "Pt", "Pt", "Pt", "Pt", "Pt", "Pt", "Pt", "Pt", "Pt", "Pt", "Pt", "Pt", "Pt", "Pt", "Pt", "Pt", "Pt", "Pt", "Pt", "Pt", "Pt", "Pt", "Pt", "Pt", "Pt", "Pt", "Pt", "Pt", "Pt", "Pt", "Pt", "Pt", "Pt", "Pt", "Pt", "Pt", "Pt", "Pt"], "positions_A": [[-6.992, 14.114, 18.602], [-5.095, 15.591, 21.9], [-6.834, 13.894, 21.139], [-4.862, 16.33, 19.528], [-2.822, 8.898, 19.238], [-0.914, 11.019, 22.048], [-2.956, 9.624, 21.763], [-1.042, 12.01, 19.681], [-2.912, 13.595, 19.25], [-1.061, 15.964, 21.808], [-2.936, 14.233, 21.727], [-0.867, 16.486, 19.201], [1.086, 5.292, 17.107], [0.58, 2.62, 17.058], [-0.022, 0.018, 17.071], [-1.545, 5.997, 17.29], [-2.159, 3.273, 17.147], [-4.334, 6.665, 17.321], [-4.899, 4.014, 17.052], [-1.077, 1.653, 15.07], [2.153, 3.636, 15.07], [-5.922, 5.62, 15.07], [-3.768, 2.314, 15.07], [-0.538, 4.297, 15.07], [-2.692, 7.603, 15.07], [-3.23, 4.958, 15.07], [0.538, 2.644, 13.032], [0.0, 0.0, 13.032], [-4.307, 6.611, 13.032], [-2.153, 3.306, 13.032], [1.077, 5.289, 13.032], [-4.845, 3.967, 13.032], [-1.615, 5.95, 13.032], [2.153, 3.636, 11.0], [-5.922, 5.62, 11.0], [-2.692, 7.603, 11.0], [-0.538, 4.297, 11.0], [-1.077, 1.653, 11.0], [-3.23, 4.958, 11.0], [-3.768, 2.314, 11.0], [0.0, 0.0, 8.971], [-4.307, 6.611, 8.971], [-4.845, 3.967, 8.971], [1.077, 5.289, 8.971], [0.538, 2.644, 8.971], [-1.615, 5.95, 8.971], [-2.153, 3.306, 8.971], [-5.922, 5.62, 7.0], [-2.692, 7.603, 7.0], [-3.23, 4.958, 7.0], [-1.077, 1.653, 7.0], [2.153, 3.636, 7.0], [-3.768, 2.314, 7.0], [-0.538, 4.297, 7.0]]}, "structure_after_dft": {"cell_A": [[3.768, 4.628, 0.0], [-7.537, 4.628, 0.0], [0.0, 0.0, 29.048]], "symbols": ["Ge", "Ge", "Se", "Se", "Ge", "Ge", "Se", "Se", "Ge", "Ge", "Se", "Se", "Pt", "Pt", "Pt", "Pt", "Pt", "Pt", "Pt", "Pt", "Pt", "Pt", "Pt", "Pt", "Pt", "Pt", "Pt", "Pt", "Pt", "Pt", "Pt", "Pt", "Pt", "Pt", "Pt", "Pt", "Pt", "Pt", "Pt", "Pt", "Pt", "Pt", "Pt", "Pt", "Pt", "Pt", "Pt", "Pt", "Pt", "Pt", "Pt", "Pt", "Pt", "Pt"], "positions_A": [[-7.049, 14.127, 18.512], [-5.247, 15.609, 21.838], [-6.999, 13.945, 21.132], [-5.068, 16.482, 19.484], [-3.23, 8.744, 19.308], [-1.207, 10.951, 22.1], [-3.245, 9.52, 21.766], [-1.332, 11.788, 19.718], [-3.129, 13.38, 19.118], [-1.35, 15.926, 21.908], [-3.16, 14.22, 21.582], [-1.18, 16.469, 19.385], [1.09, 5.3, 17.115], [0.57, 2.64, 16.972], [-0.01, 0.05, 17.078], [-1.535, 6.008, 17.303], [-2.13, 3.258, 17.11], [-4.321, 6.682, 17.167], [-4.905, 4.019, 16.954], [-1.077, 1.653, 15.023], [2.153, 3.636, 15.023], [-5.922, 5.62, 15.023], [-3.768, 2.314, 15.023], [-0.538, 4.297, 15.023], [-2.692, 7.603, 15.023], [-3.23, 4.958, 15.023], [0.538, 2.644, 13.016], [0.0, 0.0, 13.016], [-4.307, 6.611, 13.016], [-2.153, 3.306, 13.016], [1.077, 5.289, 13.016], [-4.845, 3.967, 13.016], [-1.615, 5.95, 13.016], [2.153, 3.636, 11.013], [-5.922, 5.62, 11.013], [-2.692, 7.603, 11.013], [-0.538, 4.297, 11.013], [-1.077, 1.653, 11.013], [-3.23, 4.958, 11.013], [-3.768, 2.314, 11.013], [0.0, 0.0, 9.02], [-4.307, 6.611, 9.02], [-4.845, 3.967, 9.02], [1.077, 5.289, 9.02], [0.538, 2.644, 9.02], [-1.615, 5.95, 9.02], [-2.153, 3.306, 9.02], [-5.922, 5.62, 7.061], [-2.692, 7.603, 7.061], [-3.23, 4.958, 7.061], [-1.077, 1.653, 7.061], [2.153, 3.636, 7.061], [-3.768, 2.314, 7.061], [-0.538, 4.297, 7.061]]}}], "notes_on_the_results": {"notes": ["in the first cell, the atoms of the sheet's two lowest planes lie from 1.42 to 2.57 Å over the contact's top plane, and the barriers are means over places that differ by up to 0.04 eV", "in the second cell, the atoms of the sheet's two lowest planes lie from 1.41 to 2.62 Å over the contact's top plane, and the barriers are means over places that differ by up to 0.20 eV", "a bond in the sheet has changed by over 10%, so the barriers only say where the free sheet's edges would lie"]}, "run_times": ["starting structure from the learned potential PET-MAD, 2 runs (47 to 54 atoms): 44 to 51 s each on 16 vCPUs (AMD EPYC).", "r²SCAN+rVV10 relaxation in our DFT code, 2 runs (47 to 54 atoms): 302 to 720 s each on 16 vCPUs (AMD EPYC).", "r²SCAN+rVV10 single point in our DFT code, 2 runs (47 to 54 atoms): 149 to 236 s each on 16 vCPUs (AMD EPYC, Intel Xeon).", "r²SCAN+rVV10 single points on the whole and its two parts in our DFT code, 2 runs (47 to 54 atoms): 196 to 271 s each on 16 vCPUs (AMD EPYC)."]}